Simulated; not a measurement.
{"formula": "SrMg2Zn2Sn2", "space_group": "R-3m", "property": "orbital make-up of the electronic states", "method": {"name": "r²SCAN, with Löwdin's projections of the states", "program": "our DFT code", "known_error": "In our tests on 61 crystals, our DFT code and VASP agreed within 0.05 eV on a centre and 1 point on a share nine times in ten, but another choice of orbitals often changes a share by 10 to 60% of itself, and typically moves a centre by 0.1 eV, or by 0.3 for an early metal's d and 0.7 for a metal's p."}, "notes": ["Our DFT code projects the states on free atoms' orbitals, made orthogonal by Löwdin's method, and our own script averages over energy, so counts and shares are approximate.", "A shell's centre is the mean energy of the middle 80% of its filled states, over all its element's atoms, and its marks are the means around their 10% and 90% points. Its count includes its share of the bonds, so a formally empty shell has one too.", "In our tests against measurement (in arXiv:1505.05245 and arXiv:2007.11150), r²SCAN put the d states of Zn and Cd 1.6 to 3.2 eV too high.", "Energies are from the Fermi level, and states are counted down to −17 eV. A shell may have gaps between its marks, so its centre is a mean and needn't be a level. Weight in a distant band can pull a mark far out, and the centre too.", "Densities of states are of both spins, and are converged to about 5%, except beside narrow peaks and in dips. Those at the Fermi level are averaged over about 0.1 eV, so beside a steep edge they take in its tail.", "The empty d shell of Sr is projected on for the shares, and not for the counts.", "The d shell of Sr is wide enough to take in part of the neighbours' states, so its weight at the Fermi level can be too high.", "These states are calculated without spin–orbit coupling, which would split Sn 5p."], "caution": "Some of these results are doubtful; see the notes after them.", "structure": {"cell": {"a": 4.668, "c": 26.379}, "sites": [["Sr", "3a", 0, 0, 0], ["Mg", "6c", 0, 0, 0.1392], ["Zn", "6c", 0, 0, 0.4506], ["Sn", "6c", 0, 0, 0.2528]], "relaxed_in": "r²SCAN", "starting_structure": "a calculated one from the Alexandria database"}, "values": {"filled_shells": {"Zn 3d": {"electrons_per_atom": 10.0, "centre_eV": -7.93, "lower_mark_eV": -8.2, "upper_mark_eV": -7.6}, "Sn 5s": {"electrons_per_atom": 1.7, "centre_eV": -7.68, "lower_mark_eV": -9.3, "upper_mark_eV": -4.0}, "Sn 5p": {"electrons_per_atom": 4.1, "centre_eV": -2.62, "lower_mark_eV": -5.4, "upper_mark_eV": -0.9}}, "states_at_the_fermi_level_per_eV_per_atom": 0.18, "mean_states_per_eV_per_atom_in_ranges_from_the_fermi_level": {"−1.5 to 0 eV": 0.29, "−0.3 to 0 eV": 0.22, "0 to 0.3 eV": 0.16, "0 to 1.5 eV": 0.35}, "shares_at_the_fermi_level_percent": {"Sr 4d": 26, "Sn 5p": 24, "Sn 5s": 2, "Zn 3d": 1, "the rest": 48}, "states_at_the_fermi_level_per_eV_per_atom_of_its_element": {"Sr 4d": 0.33, "Zn 3d": 0.005, "Sn 5s": 0.01, "Sn 5p": 0.15}}, "ground_state": {"method": "r²SCAN", "program": "our DFT code", "energy_above_hull_meV_per_atom": 82, "magnetic_order": "none"}, "notes_on_the_results": {"notes": ["Within 1.5 eV of the Fermi level the density of states, per eV and atom and averaged over about 0.1 eV, is highest (0.70) at the upper end of that range. Within 1.5 eV of the Fermi level it is lowest (0.16) at +0.15 eV.", "The rest of the states lies in shells that aren't named, such as most elements' outer s, or in no orbital, as between the atoms. At the Fermi level it is so large that the named shells are a poor description. Most metals' empty p shells aren't projected on, so their neighbours' counts and shares take in part of that weight."]}, "run_times": {"this_property": ["Our DFT code, r²SCAN single point with density of states, 2 runs (7 atoms, 9×9×9 k-mesh, 17×17×17 k-mesh for the density of states): 21 to 25 s each on 16 vCPUs (AMD EPYC).", "Of these, the runs added for the analysis of the shells (methods run: r²SCAN) used 5.6 vCPU-minutes.", "Of these, the runs added for the analysis of the Fermi level (methods run: r²SCAN) used 6.7 vCPU-minutes.", "A calculation may also rest on runs that weren't added for it."]}}